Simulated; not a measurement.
{"formula": "NaSnF5", "space_group": "C2/c", "property": "electric field gradients and quadrupole couplings", "method": {"name": "r²SCAN", "program": "dft", "known_error": "In our tests on 74 crystals, 83 quadrupole couplings of various elements lay typically 10% from the measured ones, and within 25% four times in five, though small ones can be far off."}, "notes": ["The gradients are for atoms at rest. Vzz is the tensor's principal value of largest size. A coupling is the size of eQVzz/h, for the isotope's tabulated quadrupole moment Q (Stone, IAEA, INDC(NDS)-0833, 2021). A site's number counts its element's sites in the structure's order.", "Spin–orbit coupling is left out, which can move the gradients at and beside Sn. In our tests it moved some heavy elements' by next to nothing, and Bi's in Bi₂Se₃ by over half.", "The remaining notes are on the crystal's structure and ground state.", "The gap of a halide in r²SCAN is typically 25 to 35% too narrow, by our tests."], "values": {"sites": {"Na": {"Vzz_1e21_V_per_m2": -1.09, "asymmetry": 0.55, "Vzz_axis": "towards a neighbouring F", "isotope": "23Na", "quadrupole_coupling_size_MHz": 2.74, "highest_NQR_line_MHz": 1.44}, "Sn": {"Vzz_1e21_V_per_m2": 20.6, "asymmetry": 0.14}, "F1": {"Vzz_1e21_V_per_m2": 13.4, "asymmetry": 0.29}, "F2": {"Vzz_1e21_V_per_m2": 12.2, "asymmetry": 0.28}, "F3": {"Vzz_1e21_V_per_m2": 13.4, "asymmetry": 0.08}}}, "structure": {"cell": {"a": 9.179, "b": 6.64, "c": 7.994, "beta": 116.06}, "sites": [["Na", "4e", 0, 0.4789, 0.25], ["Sn", "4a", 0, 0, 0], ["F", "4e", 0, 0.0719, 0.25], ["F", "8f", 0.0214, 0.288, 0.9718], ["F", "8f", 0.2328, 0.0308, 0.6229]], "relaxed_in": "r²SCAN", "starting_structure": "a calculated one from the Alexandria database"}, "ground_state": {"method": "r²SCAN", "program": "dft", "energy_above_hull_meV_per_atom": 0, "magnetic_order": "none"}, "run_times": {"this_property": ["r²SCAN single point with electric field gradients (14 atoms, 189 k-points): 32 s on 4 vCPUs (Intel Xeon)."]}}